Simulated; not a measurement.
{"formula": "SrGe(PO4)2", "space_group": "C2/m", "property": "band gap", "method": {"name": "HSE06, without phonons or spin–orbit coupling, but for the values that name the coupling", "program": "dft"}, "notes": ["Coordinates of k are in the reciprocal axes of the conventional cell.", "The remaining notes are on the crystal's structure and ground state.", "A measured crystal that otherwise matches it is reported with a distortion to a lower symmetry, which the calculated one lacks."], "structure": {"cell": {"a": 7.849, "b": 5.091, "c": 7.349, "beta": 94.32}, "sites": [["Sr", "2a", 0, 0, 0], ["Ge", "2c", 0, 0, 0.5], ["P", "4i", 0.3681, 0, 0.7068], ["O", "4i", 0.2319, 0, 0.5476], ["O", "4i", 0.3089, 0, 0.8971], ["O", "8j", 0.0181, 0.252, 0.3131]], "relaxed_in": "r²SCAN", "starting_structure": "a calculated one from the Materials Project"}, "values": {"band_gap_eV": 6.46, "gap_type": "indirect", "valence_top_at": "zone-boundary point k = (1, 0, 0)", "conduction_bottom_at": "Γ", "least_direct_gap_eV": 6.64, "least_direct_gap_at": "zone-boundary point k = (1, 0, 0)", "band_gap_with_spin_orbit_eV": 6.47}, "ground_state": {"method": "r²SCAN", "program": "dft", "energy_above_hull_meV_per_atom": 0, "band_gap_eV": 5.26, "magnetic_order": "none"}, "notes_on_the_results": {"notes": ["The gap with spin–orbit coupling is HSE06's, plus the 0.01 eV that the coupling adds to the gap in r²SCAN on this structure."], "on_the_method": {"known_error": "In our tests on 19 crystals other than halides to which it gave over 6 eV, HSE06 missed the measured gap, mostly an edge of absorption, by 0.65 eV on average, and was usually too narrow."}}, "run_times": {"this_property": ["HSE06 single point with band energies (12 atoms, 48 k-points, bands at 2 k-points): 22 s on 16 vCPUs (AMD EPYC).", "r²SCAN+SOC single point with band energies (12 atoms, 64 k-points, with a search for the band edges): 65 s on 16 vCPUs (AMD EPYC).", "Together these used 23 vCPU-minutes.", "Of these, the runs added for a study of the band edges with spin–orbit coupling used 17 vCPU-minutes."]}}